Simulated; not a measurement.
{"formula": "LiAgC2", "space_group": "P-6m2", "property": "relaxed structure and formation energy", "method": {"name": "r²SCAN", "program": "dft", "known_error": "On alloys and other crystals with few anions or none in our tests, it missed measured formation enthalpies by 0.05 eV per atom and volumes by 1.5% on average. Its competing phases and elements may have used any of our builds. Put on one zero, their energies agreed within 0.13 meV per atom in nine of ten, but about one magnetic run in fifty ended in another state."}, "notes": ["A learned potential took the relaxation's first steps, and DFT finished it. No distortion of lower symmetry was looked for, except any that an order of spins or orbitals brings, so the crystal may be unstable against one.", "The hull is built from a list of measured and predicted phases of these elements, in the same method. Most of those were relaxed by a learned potential and then loosely by DFT, which in a few left the potential's cell as it was.", "In our tests the cohesive energies of 22 transition metals missed by 0.4 eV per atom on average, and a compound carries its elements' errors in proportion.", "The formation energy is relative to bcc Li, fcc Ag and graphite.", "Our list of phases has no other structure of this formula, so none was compared.", "In an intermetallic compound, boride, carbide or silicide of a transition metal, the gap in r²SCAN can be too wide as well as too narrow."], "structure": {"cell": {"a": 3.773, "c": 5.316}, "sites": [["Li", "1a", 0, 0, 0], ["Ag", "1d", "1/3", "2/3", 0.5], ["C", "2h", "1/3", "2/3", 0.1165]], "relaxed_in": "r²SCAN", "before_relaxation": {"source": "a calculated one from the Materials Project", "space_group": "P-6m2", "cell": {"a": 3.842, "c": 5.356}, "sites": [["Li", "1a", 0, 0, 0], ["Ag", "1d", "1/3", "2/3", 0.5], ["C", "2h", "1/3", "2/3", 0.1166]]}}, "values": {"formation_energy_eV_per_atom": 0.343, "energy_above_hull_meV_per_atom": 428, "cohesive_energy_eV_per_atom": 4.58, "band_gap_eV": 1.51, "gap_is_direct": false, "least_direct_gap_eV": 2.49, "density_g_per_cm3": 3.52, "volume_Å3_per_atom": 16.38, "magnetic_order": "none", "dimensions_of_bonding": 3, "is_polar": false, "nearest_neighbours_Å": {"C–C": 1.24, "Ag–C": 2.04, "Li–C": 2.26}, "neighbours": {"Li": "6 C at 2.26 Å", "Ag": "2 C at 2.04 Å (180° apart)", "C": "1 C at 1.24 Å, 1 Ag at 2.04 Å and 3 Li at 2.26 Å"}, "shortest_distances_of_other_pairs_Å": {"Li–Ag": 3.44, "Li–Li": 3.77, "Ag–Ag": 3.77}, "lowest_mixture_of_other_formulas": [{"formula": "LiAg", "space_group": "I4_1/amd", "share_of_atoms": 0.5, "formation_energy_eV_per_atom": -0.17, "structure_is_from": "Alexandria"}, {"formula": "C", "share_of_atoms": 0.5}], "energy_above_that_mixture_meV_per_atom": 428}, "notes_on_the_results": {"notes": ["Through its 6 C, Li shares edges with 6 Li. That count leaves out Ag.", "The relaxed crystal is itself among the listed phases, one from the Materials Project, and the Materials Project or the COD lists a sample in its space group.", "No moments survive from a start with parallel spins.", "The band gap is indirect, from K to L. The least direct gap lies at L."]}, "run_times": {"relaxation_and_ground_state": ["r²SCAN single point, 2 runs (4 atoms): 6 s (700 k-points) and 7 s (180 k-points, spin-polarised) on 4 vCPUs (Intel Xeon).", "r²SCAN relaxation (4 atoms, 180 k-points, 5 steps): 8 s on 4 vCPUs (Intel Xeon).", "r²SCAN single point with band energies, 2 runs (4 atoms, 180 k-points): 5 s (bands at 22 k-points) and 8 s (bands at 102 k-points) on 4 vCPUs (Intel Xeon).", "Together these used 2.3 vCPU-minutes."]}}